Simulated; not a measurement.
{"formula": "Sc6C3S", "space_group": "P2_1/m", "property": "orbital make-up of the electronic states", "method": {"name": "r²SCAN, with Löwdin's projections of the states", "program": "our DFT code", "known_error": "In our tests on 61 crystals, our DFT code and VASP agreed within 0.05 eV on a centre and 1 point on a share nine times in ten, but another choice of orbitals often changes a share by 10 to 60% of itself, and typically moves a centre by 0.1 eV, or by 0.3 for an early metal's d and 0.7 for a metal's p."}, "notes": ["Our DFT code projects the states on free atoms' orbitals, made orthogonal by Löwdin's method, and our own script averages over energy, so counts and shares are approximate.", "A shell's centre is the mean energy of the middle 80% of its filled states, over all its element's atoms, and its marks are the means around their 10% and 90% points. Its count includes its share of the bonds, so a formally empty shell has one too.", "Energies are from the Fermi level, and states are counted down to −17 eV. A shell may have gaps between its marks, so its centre is a mean and needn't be a level. Weight in a distant band can pull a mark far out, and the centre too.", "Densities of states are of both spins, and are converged to about 5%, except beside narrow peaks and in dips. Those at the Fermi level are averaged over about 0.1 eV, so beside a steep edge they take in its tail.", "The rest of the states lies in shells that aren't named, such as most elements' outer s, or in no orbital, as between the atoms. Most metals' empty p shells aren't projected on, so their neighbours' counts and shares take in part of that weight.", "The d shell of Sc is wide enough to take in part of the neighbours' states, so its weight in the filled states and at the Fermi level can be too high.", "The remaining notes are on the crystal's structure and ground state.", "r²SCAN can give a metal moments that are too large, or that the real one lacks, and can choose the wrong order."], "caution": "The crystal's structure or ground state is in some doubt; see the notes after the results.", "values": {"filled_shells": {"Sc 3d": {"electrons_per_atom": 1.8, "centre_eV": -2.39, "lower_mark_eV": -7.7, "upper_mark_eV": -0.3}, "C 2p": {"electrons_per_atom": 3.5, "centre_eV": -2.38, "lower_mark_eV": -3.5, "upper_mark_eV": -1.6}, "S 3p": {"electrons_per_atom": 4.8, "centre_eV": -5.16, "lower_mark_eV": -6.2, "upper_mark_eV": -3.3}}, "states_at_the_fermi_level_per_eV_per_atom": 0.33, "mean_states_per_eV_per_atom_in_ranges_from_the_fermi_level": {"−1.5 to 0 eV": 0.28, "−0.3 to 0 eV": 0.45, "0 to 0.3 eV": 0.35, "0 to 1.5 eV": 0.56}, "shares_at_the_fermi_level_percent": {"Sc 3d": 84, "C 2p": 4, "S 3p": 1, "the rest": 11}, "states_at_the_fermi_level_per_eV_per_atom_of_its_element": {"Sc 3d": 0.46, "C 2p": 0.044, "S 3p": 0.022}}, "structure": {"cell": {"a": 9.364, "b": 3.368, "c": 11.471, "beta": 113.8}, "sites": [["Sc", "2e", 0.0667, 0.25, 0.3883], ["Sc", "2e", 0.2529, 0.25, 0.7757], ["Sc", "2e", 0.4148, 0.25, 0.0694], ["Sc", "2e", 0.4358, 0.25, 0.5776], ["Sc", "2e", 0.7616, 0.25, 0.7544], ["Sc", "2e", 0.9155, 0.25, 0.0923], ["C", "2e", 0.0019, 0.25, 0.755], ["C", "2e", 0.3803, 0.25, 0.3701], ["C", "2e", 0.6643, 0.25, 0.0776], ["S", "2e", 0.7956, 0.25, 0.4175]], "relaxed_in": "r²SCAN", "starting_structure": "a calculated one from the Alexandria database"}, "ground_state": {"method": "r²SCAN", "program": "our DFT code", "energy_above_hull_meV_per_atom": 71, "magnetic_order": "ferromagnetic", "kind_of_order_is_decided_in_this_method": false}, "notes_on_the_results": {"notes": ["Within 1.5 eV of the Fermi level the density of states, per eV and atom and averaged over about 0.1 eV, is highest (0.68) at +0.65 eV. Within 1.5 eV of the Fermi level it is lowest (0.021) at −1.25 eV.", "The remaining notes are on the crystal's structure and ground state.", "The magnetic order is undecided, since a rougher run with opposed spins, which are slight within the atomic spheres, ended near or below parallel spins and wasn't followed up."]}, "run_times": {"this_property": ["Our DFT code, r²SCAN single point with density of states, 2 runs (20 atoms, 1,120-point k-mesh for the density of states, spin-polarised): 3.0 min (176 k-points) and 3.8 min (560 k-points) on 16 vCPUs (AMD EPYC)."]}}